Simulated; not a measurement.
{"formula": "Ca2Pd3Ge", "space_group": "R-3m", "property": "surface energy and work function", "of": {"face": "(0 0 0 1)", "termination": "half a plane of Ge, with Ca at 0.47 Å beneath it as cut"}, "method": {"name": "r²SCAN on a slab", "program": "dft", "known_error": "In our r²SCAN tests, work functions were 0.2 eV too low on average and up to 0.7 (37 faces of 16 crystals), and five elements' mean surface energies within 21% of measurement; compounds' are untested."}, "notes": ["The surface stress is rough: in our test on one face of a metal, it went from 0.8 to 1.9 N/m with the mesh and the thickness.", "The cut leaves half of one plane on each side, and a face that ends in a whole plane can have very different values.", "The cut breaks 22.0 Ca–Pd (3.00 Å), 11.0 Ca–Ca (3.38 Å), 11.0 Ca–Ge (3.28 Å) and 11.0 Pd–Ge (2.62 Å) bonds per nm², for the two new faces together.", "The slab is bare and stoichiometric. A learned potential (PET-OMat) chose its cut and starting positions, from which r²SCAN relaxed it. A reconstruction may have been missed, and no other thickness was tried."], "values": {"surface_energy_J_per_m2": 1.01, "work_function_eV": 2.74, "tensile_surface_stress_averaged_over_directions_N_per_m": 2.4, "outer_atoms_move_out_from_slab_middle_A": {"Ge": -0.22}}, "structure": {"cell": {"a": 5.614, "c": 12.318}, "sites": [["Ca", "6c", 0, 0, 0.3716], ["Pd", "9d", 0.5, 0, 0.5], ["Ge", "3a", 0, 0, 0]], "relaxed_in": "r²SCAN", "starting_structure": "a calculated one from the Materials Project", "slab": {"atoms": 48, "thickness_A": 16.4, "surface_cell": {"a": 5.61, "b": 9.72, "gamma": 90.0}}}, "ground_state": {"method": "r²SCAN", "program": "dft", "energy_above_hull_meV_per_atom": 0, "magnetic_order": "none"}, "notes_on_the_results": {"notes": ["Another cut of this face gives 1.05 J/m², as the mean of its two sides."]}, "run_times": {"this_property": ["The learned potential PET-OMat, first guess at the structure, which DFT may not use (6 atoms): 4 s on 4 vCPUs (AMD EPYC).", "The learned potential PET-OMat, screening and relaxations of candidate slabs, 4 runs (at most 112 atoms): from 39 s (1 face) to 2.7 min (12 faces) on 16 vCPUs, summing to 4.8 min.", "r²SCAN relaxation in a fixed cell, 6 runs (cell with vacuum): from 33 s (24 atoms, 49 k-points, 5 steps) to 88 s (48 atoms, 28 k-points, 6 steps) on 16 vCPUs, summing to 6.1 min.", "r²SCAN single point, 6 runs: from 26 s (24 atoms, 100 k-points, cell with vacuum) to 79 s (48 atoms, 60 k-points, cell with vacuum) on 16 vCPUs (AMD EPYC), summing to 4.8 min.", "r²SCAN single point, 6 runs: from 28 s (6 atoms, 1,600 k-points) to 5.0 min (48 atoms, 55 k-points, cell with vacuum) on 4 vCPUs, summing to 12 min.", "Together these used 5.0 vCPU-hours.", "These runs were for 6 cuts of its faces together."]}}